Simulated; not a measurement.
{"formula": "TaMnFe4", "space_group": "F-43m", "property": "optical response and colour of a metal", "method": {"name": "r²SCAN", "program": "dft", "known_error": "In our tests on 21 metals, its reflectance near 633 nm missed the measured one by 4 percentage points in the median, but by 19 to 28 in copper, TiN and AuAl₂, and in an earlier test by 38 in VN."}, "notes": ["The spectrum is that of independent particles, without local fields or spin–orbit coupling. The free electrons' damping isn't calculated, but taken as 0.1 eV. The transitions between bands are smeared by 0.1 eV, and their lifetimes, which would smooth peaks and dips, are left out.", "A reflectance is a flat surface's at normal incidence, and the colour is that of its mirror reflection in daylight. They and ε are means over polarisations. The film is free-standing and has that mean ε, and the sunlight is AM1.5G. The sphere is far smaller than the wavelength, and a value for a range is a mean over photon energy. The dip is the lowest clear local minimum from 390 to 750 nm, and its place is only rough.", "These are the figures of the magnetic order that is given, and can change much with that order. The plasma energy and colour can be far off if the moments are false.", "The lowest plasmon is taken as the first energy at which ε₁ rises through zero with an ε₂ under 2, or under 5 if that zero is sharp. The strongest peak of energy loss can lie far higher. Over 8 eV ε₁ often grazes zero, so the plasmon can be many eV wide, and another zero could have counted. Its energy hasn't been tested against measurement.", "The remaining notes are on the crystal's structure and ground state.", "The magnetic orders were compared without spin–orbit coupling, which is strong on Ta, and can change which is lowest.", "r²SCAN can give a metal moments that are too large, or that the real one lacks, and can choose the wrong order."], "structure": {"cell": {"a": 6.78}, "sites": [["Ta", "4a", 0, 0, 0], ["Mn", "4c", 0.25, 0.25, 0.25], ["Fe", "16e", 0.6244, 0.6244, 0.6244]], "relaxed_in": "r²SCAN", "starting_structure": "a calculated one from the Alexandria database"}, "values": {"unscreened_plasma_energy_of_free_electrons_eV": 3.32, "lowest_plasmon_eV": 9.51, "interband_onset_eV": null, "reflectance_percent": {"450 nm": 55, "550 nm": 62, "633 nm": 61, "650 nm": 60}, "permittivity_at_633_nm": {"ε1": 1.2, "ε2": 33}, "dip_in_reflectance": {"wavelength_nm": 720, "reflectance_percent": 58}, "interband_ε2": {"0.5 eV": 31, "0.75 eV": 58, "1 eV": 51, "1.25 eV": 42, "1.5 eV": 34, "2 eV": 32, "3 eV": 15, "5 eV": 11}, "colour_CIELAB": {"L*": 82, "a*": 0, "b*": 6, "C*": 6}, "sunlight_absorbed_by_an_opaque_piece_percent": 40, "daylight_through_a_10_nm_film_percent": 17, "absorption_of_a_small_sphere_in_water_um2_per_um3": {"400 to 700 nm": 13, "700 to 1350 nm": 3.6}, "mean_interband_ε2_from_800_to_2500_nm": 45}, "ground_state": {"method": "r²SCAN", "program": "dft", "energy_above_hull_meV_per_atom": 0, "magnetic_order": "ferrimagnetic"}, "notes_on_the_results": {"notes": ["The mean ε₁ first rises through zero at 0.41 eV, but with an ε₂ of 44 that is too damped to count as a plasmon. The lowest zero that is sharp, or has little loss, is the plasmon at 9.51 eV.", "Up to 8 eV, the mean ε₂ of the transitions between bands has a local peak of 64 at 0.8 eV. It is already over 1 at 0.3 eV, the lowest energy that is looked at, so no onset is given. A clear window, in which it stays under 1 just above the plasmon, is looked for only where the plasmon lies under 5 eV.", "The absorption of a small sphere of it in water has no strong, clear peak between 0.5 and 5 eV, but rises to 46 μm² per μm³ by 5 eV. The sphere's plasmon needs ε₁ near −3.5 and a small ε₂."]}, "run_times": {"this_property": ["r²SCAN single point with independent-particle optics (6 atoms, 11×11×11 k-mesh, 56 empty bands, k·p interpolation between the k-points, spin-polarised): 5.3 min on 4 vCPUs (AMD EPYC)."]}}